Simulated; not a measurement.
{"formula": "YScPt2Ga4", "space_group": "Amm2", "property": "surface energy and work function", "of": {"face": "(1 0 2)", "terminations": ["half a plane of Sc, with Y at 0.63 Å beneath it as cut", "half a plane of Sc, with Ga at 0.85 Å beneath it as cut"]}, "method": {"name": "r²SCAN on a slab", "program": "dft", "known_error": "In our r²SCAN tests, work functions were 0.2 eV too low on average and up to 0.7 (37 faces of 16 crystals), and five elements' mean surface energies within 21% of measurement; compounds' are untested."}, "notes": ["The surface stress is rough: in our test on one face of a metal, it went from 0.8 to 1.9 N/m with the mesh and the thickness.", "The cut leaves half of one plane on each side, and a face that ends in a whole plane can have very different values.", "The slab's two sides differ, so its energy and stress are their means, and any pair of numbers is in the order of the terminations.", "The slab is bare and stoichiometric. A learned potential (PET-OMat) chose its cut and starting positions, from which r²SCAN relaxed it, with its middle held. A reconstruction may have been missed, and no other thickness was tried.", "The values leave out spin–orbit coupling."], "structure": {"cell": {"a": 6.584, "b": 4.303, "c": 9.94}, "sites": [["Y", "2a", 0, 0, 0], ["Sc", "2b", 0.5, 0, 0.1705], ["Pt", "2a", 0, 0, 0.2878], ["Pt", "2b", 0.5, 0, 0.8823], ["Ga", "4c", 0.2037, 0, 0.7122], ["Ga", "4c", 0.3052, 0, 0.4529]], "relaxed_in": "r²SCAN", "starting_structure": "a calculated one from the Open Quantum Materials Database", "slab": {"atoms": 48, "thickness_A": 11.9, "surface_cell": {"a": 8.52, "b": 8.61, "gamma": 104.6}}}, "values": {"mean_surface_energy_J_per_m2": 1.53, "work_function_eV": [3.04, 4.14], "mean_tensile_surface_stress_averaged_over_directions_N_per_m": 1.0, "outer_atoms_move_out_from_slab_middle_A": [{"Sc": -0.64}, {"Sc": -0.41}]}, "ground_state": {"method": "r²SCAN", "program": "dft", "energy_above_hull_meV_per_atom": 7, "magnetic_order": "none"}, "notes_on_the_results": {"notes": ["The cut breaks 14.1 Sc–Ga (2.93 to 3.31 Å), 11.3 Y–Ga (2.98 to 3.16 Å), 5.6 Pt–Ga (2.58 to 2.59 Å), 5.6 Y–Pt (3.01 Å), 4.2 Sc–Pt (2.86 to 3.01 Å) and 2.8 Ga–Ga (2.66 Å) bonds per nm², for the two new faces together.", "Another cut of this face gives 1.49 J/m², as the mean of its two sides."]}, "run_times": {"this_property": ["The learned potential PET-OMat, first guess at the structure, which DFT may not use (8 atoms): 7 s on 4 vCPUs (Intel Xeon).", "The learned potential PET-OMat, screening and relaxations of candidate slabs, 3 runs (at most 112 atoms): from 43 s (1 face) to 3.8 min (13 faces) on 16 vCPUs (AMD EPYC), summing to 5.3 min.", "r²SCAN relaxation in a fixed cell, 6 runs (cell with vacuum): from 24 s (24 atoms, 54 k-points, 5 steps) to 3.2 min (24 atoms, 45 k-points, 5 steps) on 16 vCPUs, summing to 9.6 min.", "r²SCAN single point, 11 runs: from 22 s (16 atoms, 169 k-points, cell with vacuum) to 2.9 min (16 atoms, 833 k-points) on 16 vCPUs, summing to 13 min.", "Together these used 7.4 vCPU-hours.", "These runs were for 6 cuts of its faces together."]}}